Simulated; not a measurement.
{"formula": "LaCu5Ag", "space_group": "Pnma", "property": "plasma frequency and Fermi velocity", "method": {"name": "r²SCAN", "program": "The DFT code and BoltzTraP2 26.3.1", "known_error": "In our tests on 28 metals, its plasma frequencies missed the measured ones by 13% in the median and were mostly too high, most of all in the magnets Fe and FeSn, at 1.7 and 2.6 times the measured."}, "notes": ["BoltzTraP2 interpolated the bands from 10816 irreducible k-points. The sums over the Fermi surface are at 300 K, without spin–orbit coupling. The plasma frequency is Drude's, unscreened. All electrons are taken to have one mean free path λ, which isn't calculated. Correlations that make electrons heavier are left out."], "structure": {"cell": {"a": 8.328, "b": 5.051, "c": 10.42}, "sites": [["La", "4c", 0.2409, 0.25, 0.064], ["Cu", "4c", 0.0844, 0.25, 0.5149], ["Cu", "4c", 0.1843, 0.25, 0.7445], ["Cu", "4c", 0.4474, 0.25, 0.6111], ["Cu", "8d", 0.0666, -0.0004, 0.3133], ["Ag", "4c", 0.3585, 0.25, 0.3633]], "relaxed_in": "r²SCAN", "starting_structure": "a calculated one from the Alexandria database"}, "values": {"plasma_frequency_eV": 3.35, "rms_fermi_velocity_1e5_m_per_s": 3.83, "resistivity_times_mean_free_path_1e-16_ohm_m2": 18.5, "lowest_plasma_frequency_eV": 3.0, "highest_plasma_frequency_eV": 3.79, "resistivity_times_mean_free_path_along_best_axis_1e-16_ohm_m2": 15.0, "resistivity_times_mean_free_path_along_worst_axis_1e-16_ohm_m2": 23.2}, "ground_state": {"method": "r²SCAN", "program": "dft", "energy_above_hull_meV_per_atom": 0, "magnetic_order": "none"}, "notes_on_the_results": {"notes": ["The plasma frequency is 3.79 eV along c, 3.22 along b and 3.00 along a, with a root mean square of 3.35. On their own k-mesh, these sums have 0.46 states per eV and atom at the Fermi level.", "The resistivity times λ is 15.0 × 10⁻¹⁶ Ω m² along c, 19.1 along b and 23.2 along a, with a harmonic mean of 18.5."]}, "run_times": {"this_property": ["r²SCAN single point with band energies, 61 runs (28 atoms, 108 k-points): from 40 s (bands at 40 k-points) to 6.4 min (bands at 328 k-points) on 16 vCPUs, summing to 1.8 h.", "BoltzTraP2, band interpolation and Boltzmann transport, 5 runs (28 atoms): from 3 s (10 bands, 40 irreducible k-points) to 14 s (11 bands, 1,491 irreducible k-points) on 4 vCPUs (AMD EPYC), summing to 32 s.", "BoltzTraP2, band interpolation and Boltzmann transport, 2 runs (28 atoms, 11 bands): 47 s (3,971 irreducible k-points) and 6.7 min (10,816 irreducible k-points) on 32 vCPUs.", "Together these used 32 vCPU-hours."]}}